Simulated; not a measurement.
{"formula": "MgAl2O4", "space_group": "Fd-3m", "property": "the formation energy and the cohesive energy", "method": {"name": "the RPA on formation and cohesion, starting from the crystal as relaxed in r²SCAN", "program": "VASP 6.6.1", "as_run": ["VASP calculated the energy by the RPA, with exact exchange, on r²SCAN's orbitals, for the structure that r²SCAN relaxed, and moved no atom."], "by_quantity": ["formation energy, cohesive energy: RPA"], "in_general": "Exact exchange plus correlation in the random-phase approximation (RPA), on r²SCAN's orbitals, for the relaxed crystal, its elements and most free atoms, without vibrations. It takes metals and magnets. In our tests it missed 41 measured formation enthalpies by 0.05 eV per atom on average, and r²SCAN by 0.07. Twelve light insulators' cohesive energies were 0.1 to 0.4 eV per atom below the measurements in Goldzak et al. (2022). VASP gives the exchange and correlation energies. In a second check, our DFT code repeats them for the crystal and most elements, but no free atom. Our own scripts combine and extrapolate runs with several cutoffs, k-meshes, boxes and frozen cores.", "caveats": ["In our tests the RPA bound most nonmagnetic oxides and fluorides too weakly, usually by under 0.1 eV per atom, and at worst by about 0.2.", "The error is judged from the changes with the k-mesh and from tests against a second program. The cohesive energy's error also has an allowance for the free atoms, which is largest, and partly a guess, for an open d shell. Both errors leave out the RPA's own error.", "The RPA's orbitals, r²SCAN's and not PBEsol's, were chosen here partly because they matched measured energies and volumes slightly better, in tests that may have included this crystal."]}, "notes": ["VASP calculated the energy by the RPA, with exact exchange, on r²SCAN's orbitals, for the structure that r²SCAN relaxed, and moved no atom.", "The error is judged from the changes with the k-mesh and from tests against a second program. The cohesive energy's error also has an allowance for the free atoms, which is largest, and partly a guess, for an open d shell. Both errors leave out the RPA's own error. Between two forms of one formula the elements cancel, which usually leaves an error of 0.01 to 0.025 eV per atom. The calculations went as far as 27 k-points for MgAl₂O₄."], "structure": {"origin_choice": 2, "cell": {"a": 8.084}, "sites": [["Mg", "8a", 0.125, 0.125, 0.125], ["Al", "16d", 0.5, 0.5, 0.5], ["O", "32e", 0.2636, 0.2636, 0.2636]], "relaxed_in": "r²SCAN", "starting_structure": "a measured one from the Crystallography Open Database"}, "values": {"formation_energy_by_the_RPA_in_eV_per_atom": -3.36, "cohesive_energy_by_the_RPA_in_eV_per_atom": 5.88}, "notes_on_the_results": {"notes": ["Formation energy by the RPA: −3.36 ± 0.03 eV per atom, from hcp Mg (space group P6_3/mmc), fcc Al (space group Fm-3m) and O₂ molecules, whose energies were found beforehand. Solid Mg and Al are as r²SCAN+rVV10 relaxed them.", "r²SCAN itself gives a formation energy of −3.254 eV per atom. In our tests the RPA bound most nonmagnetic oxides and fluorides too weakly, usually by under 0.1 eV per atom, and at worst by about 0.2.", "Cohesive energy by the RPA: 5.88 ± 0.05 eV per atom, from free atoms, without zero-point motion. For comparison, it gives 1.37 for hcp Mg, 3.22 for fcc Al and 2.46 for O₂ molecules, in eV per atom.", "r²SCAN itself gives a cohesive energy of 6.15 eV per atom. On the same structure as the RPA, exact exchange alone gives 4.3 eV per atom."], "on_the_method": {"uncertainty_of_the_calculation": {"formation energy": "0.03 eV per atom", "cohesive energy": "0.05 eV per atom"}}}, "run_times": {"this_calculation": ["Choice of k-meshes: 2 s on 4 vCPUs (AMD EPYC).", "VASP, r²SCAN ground state, 4 runs (14 atoms): from 20 s (2×2×2 k-mesh) to 1.8 min (3×3×3 k-mesh) on 16 vCPUs (AMD EPYC), summing to 3.0 min.", "VASP, RPA@r²SCAN total energy with its ground state (14 atoms, 4 k-points, 540 eV cutoff, all bands, 360 eV response cutoff): 8.4 min on 32 vCPUs (AMD EPYC).", "VASP, EXX@r²SCAN energy with its ground state, 2 runs (14 atoms, 2×2×2 k-mesh): 33 to 90 s each on 16 vCPUs (AMD EPYC).", "VASP, RPA@r²SCAN total energy at reduced cutoffs with its ground state, 3 runs (14 atoms, 400 eV cutoff, bands to 220 eV, 150 eV response cutoff): from 60 s (4 k-points) to 5.8 min (3×3×3 k-mesh) on 16 vCPUs (AMD EPYC), summing to 8.7 min.", "Together these used 8.1 vCPU-hours."]}}